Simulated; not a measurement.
{"formula": "CaAu2GeS4", "space_group": "I222", "property": "large polarons", "method": {"name": "r²SCAN+rVV10, by Fröhlich's model and Feynman's solution of it, from the band masses, the Born charges and the vibrations at Γ, with the response to a field in r²SCAN", "program": "dft", "known_error": "In our tests on six simple semiconductors and halides, the electrons' coupling lay within 20% of the value that follows from measurements in five (listed by Devreese, arXiv:cond-mat/0004497) and was half of it in CuCl (whose measured phonon we took from memory), and holes, edges of d or f bands and compounds of Pb, Bi or Po weren't tested."}, "notes": ["Spin–orbit coupling is left out. Where an edge is made of the levels of Au, other than s levels, it can change that carrier's mass severalfold, and the other values change with the mass.", "Masses are in electron masses, at the polar phonons' energy from each band edge, and α is the Fröhlich coupling. The model leaves out short-range forces, which can trap a carrier whatever its α.", "Here k is in the reciprocal vectors of the cell that is given.", "The remaining notes are on the crystal's structure and ground state.", "The gap in r²SCAN+rVV10 is typically 20 to 30% too narrow, by our tests."], "caution": "Some of these results are doubtful; see the notes after them.", "values": {"electron_frohlich_coupling": null, "electron_polaron_binding_meV": null, "electron_polaron_mass_m_e": null, "hole_frohlich_coupling": null, "hole_polaron_binding_meV": null, "hole_polaron_mass_m_e": null, "mean_longitudinal_polar_phonon_meV": null}, "structure": {"cell": {"a": 6.297, "b": 6.92, "c": 8.454}, "sites": [["Ca", "2a", 0, 0, 0], ["Au", "4h", 0.5, 0.2836, 0], ["Ge", "2d", 0, 0.5, 0], ["S", "8k", 0.1973, 0.3074, 0.1552]], "relaxed_in": "r²SCAN+rVV10", "starting_structure": "a calculated one from the Alexandria database"}, "ground_state": {"method": "r²SCAN+rVV10", "program": "dft", "energy_above_hull_meV_per_atom": 59, "magnetic_order": "none"}, "notes_on_the_results": {"notes": ["A polar vibration is so soft that the coupling depends on small errors in the forces. The lowest polar one lies at 34 cm⁻¹, and its kinetic energy is 66% Ca and 25% S. Adding (2.5 meV)² to the square of each vibration's energy changes the coupling by more than our limit of 8%.", "ε∞ is 6.26 and ε₀ is 13.8, and 1/ε∞ − 1/ε₀, as a mean over directions, is 0.0838. The longitudinal polar modes that screen most lie between 5 and 47 meV. One mean stands for them only roughly. Of all this, only ε∞ counts as a value.", "Electrons, at Γ: the conductivity mass is 0.30, and α uses ⟨√m⟩² = 0.31. Summed over the polar modes, α is 1.67, and with a mean phonon of 14 meV the length √(ħ/2mω) is 29.9 Å. The polaron is bound by 23.3 meV, and its mass is 0.41. None of these numbers for the electrons counts as a value, since they rest on that soft vibration.", "Holes, at the zone-boundary point k = (0, 0, 1): the conductivity mass is 0.53, and α uses ⟨√m⟩² = 0.60. Summed over the polar modes, α is 2.20, and with a mean phonon of 14 meV the length √(ħ/2mω) is 21.3 Å. The polaron is bound by 31.8 meV, and its mass is 0.88. With the band's anisotropy, the coupling is taken to add to the polaron's mass as α = 2.51 would in a round band. By direction and band, the masses run from about 0.34 to 1.8 or more, so one mass stands for them only roughly. None of these numbers for the holes counts as a value, since they rest on that soft vibration.", "In this method a strain lowers the structure's energy, so it is mechanically unstable, and these values are for it undistorted.", "With so narrow a calculated gap, ε∞ and a light band's mass can be far off, and the polarons' values with them."]}, "run_times": {"this_property": ["r²SCAN+rVV10 finite-difference Γ-point phonons with their ground state (8 atoms, 96 k-points): 55 s on 16 vCPUs (Intel Xeon).", "r²SCAN DFPT permittivity and Born charges with their ground state (8 atoms, 96 k-points, further k-points of its own for the field's response): 37 s on 16 vCPUs (Intel Xeon).", "r²SCAN+rVV10 single point with band energies, 2 runs (8 atoms, 4×4×4 k-mesh, bands at 56 k-points): 24 to 37 s each on 4 vCPUs (Intel Xeon).", "Together these used 29 vCPU-minutes."]}}